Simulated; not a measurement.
{"formula": "CsAlH4", "space_group": "Pnma", "property": "orbital make-up of the electronic states", "method": {"name": "r²SCAN, with Löwdin's projections of the states", "program": "our DFT code", "known_error": "In our tests on 61 crystals, our DFT code and VASP agreed within 0.05 eV on a centre and 1 point on a share nine times in ten, but another choice of orbitals often changes a share by 10 to 60% of itself, and typically moves a centre by 0.1 eV, or by 0.3 for an early metal's d and 0.7 for a metal's p."}, "notes": ["Our DFT code projects the states on free atoms' orbitals, made orthogonal by Löwdin's method, and our own script averages over energy, so counts and shares are approximate.", "A shell's centre is the mean energy of the middle 80% of its filled states, over all its element's atoms, and its marks are the means around their 10% and 90% points. Its count includes its share of the bonds, so a formally empty shell has one too.", "Energies are from the valence-band top, and states are counted down to −12 eV, or −17 for Cs 5p and Al 3p. A shell may have gaps between its marks, so its centre is a mean and needn't be a level. Weight in a distant band can pull a mark far out, and the centre too.", "The shares of the highest filled and the lowest empty state are means over any states that are degenerate with them. Those within 0.3 eV can differ, since a flatter band nearby can outweigh that state.", "The empty d shell of Cs isn't projected on, so the other atoms' shares take in part of that weight.", "These states are calculated without spin–orbit coupling, which would split Cs 5p.", "The remaining notes are on the crystal's structure and ground state.", "The gap in r²SCAN is typically 20 to 30% too narrow, by our tests."], "caution": "Some of these results are doubtful; see the notes after them.", "structure": {"cell": {"a": 9.949, "b": 6.029, "c": 7.882}, "sites": [["Cs", "4c", 0.1809, 0.25, 0.1621], ["Al", "4c", 0.065, 0.25, 0.6847], ["H", "4c", 0.1902, 0.25, 0.5521], ["H", "4c", 0.4194, 0.25, 0.9088], ["H", "8d", 0.0785, 0.0324, 0.8064]], "relaxed_in": "r²SCAN", "starting_structure": "a calculated one from the Materials Cloud three-dimensional crystals database, as copied in the data set Massive Atomic Diversity"}, "values": {"filled_shells": {"Cs 5p": {"electrons_per_atom": 6.0, "centre_eV": -6.14, "lower_mark_eV": -6.3, "upper_mark_eV": -5.6}, "Al 3p": {"electrons_per_atom": 1.9, "centre_eV": -0.38, "lower_mark_eV": -1.7, "upper_mark_eV": -0.1}, "H 1s": {"electrons_per_atom": 1.3, "centre_eV": -0.87, "lower_mark_eV": -3.7, "upper_mark_eV": -0.1}}, "shares_within_0.3_eV_of_the_valence_band_top_percent": {"H 1s": 69, "Al 3p": 28, "the rest": 3}, "shares_within_0.3_eV_of_the_conduction_band_bottom_percent": {"Al 3p": 41, "H 1s": 17, "the rest": 42}, "shares_of_the_highest_filled_state_percent": {"H 1s": 73, "Al 3p": 25, "the rest": 3}, "shares_of_the_lowest_empty_state_percent": {"Al 3p": 45, "H 1s": 16, "the rest": 38}}, "ground_state": {"method": "r²SCAN", "program": "our DFT code", "energy_above_hull_meV_per_atom": 0, "magnetic_order": "none"}, "notes_on_the_results": {"notes": ["The highest energy at which Cs 5p holds most of the states is −5.97 eV, and the next band begins 1.75 eV above that.", "The rest of the states lies in shells that aren't named, such as most elements' outer s, or in no orbital, as between the atoms. At the conduction-band bottom it is so large that the named shells are a poor description. Most metals' empty p shells aren't projected on, so their neighbours' counts and shares take in part of that weight."]}, "run_times": {"this_property": ["Our DFT code, r²SCAN single point with density of states (24 atoms, 48 k-points, 378-point k-mesh for the density of states): 20 s on 16 vCPUs (AMD EPYC)."]}}